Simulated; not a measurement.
{"formula": "Ti3AlC2", "space_group": "P6_3/mmc", "property": "relaxed structure and ground state", "method": {"name": "PBE0", "program": "dft", "in_general": "The crystal is relaxed with density functional theory in a plane-wave PAW code, using PBE0, a hybrid functional with a quarter of exact exchange, with spin. DFT starts from a learned potential's guess (PET-MAD or PET-OMat) where that lies near the starting structure, and from the starting structure too where the guess goes far. A few collinear magnetic orders are tried wherever a moment survives, and the relaxation keeps the starting symmetry unless such an order lowers it. All this is at 0 K, for perfectly ordered crystals, without zero-point energy, spin–orbit coupling, a Hubbard U or long-range dispersion forces. Here r²SCAN relaxes each crystal first and searches its magnetic orders. PBE0 then relaxes it again on a coarser k-mesh, and its energy is corrected to the usual mesh by the change that r²SCAN shows between the two. In HSE06, where we tested it, that leaves an error of about 2 meV per atom in an insulator, and up to 20 in a metal. Where both functionals give a crystal no moments and a gap of over 0.15 eV, and r²SCAN shows that the coarser mesh displaces its structure, that is corrected in the same way."}, "notes": ["PBE0 began from r²SCAN's result, and ran on a coarser k-mesh. Its energy is corrected to the usual mesh by the change that r²SCAN shows between the two, which in a metal leaves it uncertain by 5 to 20 meV per atom."], "structure": {"cell": {"a": 3.055, "c": 18.502}, "sites": [["Ti", "2a", 0, 0, 0], ["Ti", "4f", "1/3", "2/3", 0.1271], ["Al", "2b", 0, 0, 0.25], ["C", "4f", "1/3", "2/3", 0.5695]], "relaxed_in": "PBE0", "starting_structure": "a calculated one from the Materials Project", "before_relaxation": {"space_group": "P6_3/mmc", "cell": {"a": 3.072, "c": 18.624}, "sites": [["Ti", "2a", 0, 0, 0], ["Ti", "4f", "1/3", "2/3", 0.1274], ["Al", "2b", 0, 0, 0.25], ["C", "4f", "1/3", "2/3", 0.5695]]}}, "values": {"volume_Å3_per_atom": 12.46, "density_g_per_cm3": 4.32, "band_gap_eV": 0.0, "magnetic_order": "none"}, "notes_on_the_results": {"notes": ["Relaxed Ti₃AlC₂: space group P6_3/mmc, 12 atoms in the primitive cell, 12.46 Å³ per atom, 4.32 g/cm³", "Neighbours: Ti1 has 6 C at 2.18 Å and 12 Ti (6 at 2.94 and 6 at 3.06 Å) [TiC₆ octahedron]. Ti2 has 3 C at 2.06 Å, 3 Al at 2.88 Å and 9 Ti (3 at 2.94 and 6 at 3.06 Å). Al has 6 Ti at 2.88 Å and 6 Al at 3.06 Å [anticuboctahedron]. C has 6 Ti (3 at 2.06 and 3 at 2.18 Å) [CTi₆ octahedron, angles 88 to 96°].", "Formation energy: −0.916 eV per atom, from ω-Ti (space group P6/mmm; PBE0 puts this form 12 meV per atom lower than hcp Ti), fcc Al (space group Fm-3m) and graphite (space group P6_3/mmc).", "Magnetism: no moments. No lower state with moments came from a search in r²SCAN, or from a start with high spins in PBE0.", "r²SCAN had relaxed the crystal to 12.67 Å³ per atom.", "Band gap (PBE0): none, so it is a metal."]}, "run_times": {"this_calculation": ["r²SCAN single point, 7 runs (12 atoms): from 4 s (128 k-points) to 47 s (128 k-points, spin-polarised) on 4 vCPUs, summing to 1.8 min.", "r²SCAN relaxation (12 atoms, 288 k-points, 6 steps): 18 s on 16 vCPUs (Intel Xeon).", "PBE0 single point, 3 runs (12 atoms, 128 k-points): from 40 s to 2.6 min (spin-polarised) on 16 vCPUs, summing to 5.0 min.", "PBE0 relaxation (12 atoms, 128 k-points, 5 steps): 2.1 min on 16 vCPUs (AMD EPYC).", "Together these used 2.1 vCPU-hours."]}}